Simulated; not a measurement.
{"formula": "Sc5SeS4", "space_group": "R-3m", "property": "electric field gradients and quadrupole couplings", "method": {"name": "r²SCAN", "program": "dft", "known_error": "In our tests on 74 crystals, 83 quadrupole couplings of various elements lay typically 10% from the measured ones, and within 25% four times in five, though small ones can be far off."}, "notes": ["The gradients are for atoms at rest. Vzz is the tensor's principal value of largest size. A coupling is the size of eQVzz/h, for the isotope's tabulated quadrupole moment Q (Stone, IAEA, INDC(NDS)-0833, 2021). A site's number counts its element's sites in the structure's order."], "caution": "Some of these results are doubtful; see the notes after them.", "values": {"sites": {"Sc1": {"Vzz_1e21_V_per_m2": 0.13, "asymmetry": 0.0, "Vzz_axis": "along c", "isotope": "45Sc", "quadrupole_coupling_size_MHz": 0.671, "highest_NQR_line_MHz": 0.144}, "Sc2": {"Vzz_1e21_V_per_m2": -0.06, "asymmetry": 0.0, "Vzz_axis": "along c", "isotope": "45Sc", "quadrupole_coupling_size_MHz": 0.319, "highest_NQR_line_MHz": 0.068}, "Sc3": {"Vzz_1e21_V_per_m2": 0.12, "asymmetry": 0.0, "Vzz_axis": "along c", "isotope": "45Sc", "quadrupole_coupling_size_MHz": 0.625, "highest_NQR_line_MHz": 0.134}, "Se": {"Vzz_1e21_V_per_m2": 3.43, "asymmetry": 0.0}, "S1": {"Vzz_1e21_V_per_m2": -0.34, "asymmetry": 0.0, "isotope": "33S", "quadrupole_coupling_size_MHz": 0.576, "highest_NQR_line_MHz": 0.288}, "S2": {"Vzz_1e21_V_per_m2": -0.32, "asymmetry": 0.0, "isotope": "33S", "quadrupole_coupling_size_MHz": 0.532, "highest_NQR_line_MHz": 0.266}}}, "structure": {"cell": {"a": 3.717, "c": 45.606}, "sites": [["Sc", "3a", 0, 0, 0], ["Sc", "6c", 0, 0, 0.2045], ["Sc", "6c", 0, 0, 0.3995], ["Se", "3b", 0, 0, 0.5], ["S", "6c", 0, 0, 0.098], ["S", "6c", 0, 0, 0.3006]], "relaxed_in": "r²SCAN", "starting_structure": "a calculated one from the Alexandria database"}, "ground_state": {"method": "r²SCAN", "program": "dft", "energy_above_hull_meV_per_atom": 33, "magnetic_order": "none"}, "notes_on_the_results": {"notes": ["At Sc1, a coarser mesh of k-points changes the gradient by 9%.", "At Sc2, a coarser mesh of k-points changes the gradient by 13%.", "At Sc3, a coarser mesh of k-points changes the gradient by 5%.", "At Se, S1 and S2, a coarser mesh of k-points may change the gradient by up to a quarter, or by 0.04 × 10²¹ V/m² where it is small."]}, "run_times": {"this_property": ["r²SCAN single point with electric field gradients, 2 runs (10 atoms): 5 s (1,323 k-points) and 18 s (2,450 k-points) on 16 vCPUs (AMD EPYC)."]}}